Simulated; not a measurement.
{"formula": "MgFe2SnO6", "space_group": "R3", "property": "Mössbauer parameters", "of": {"nucleus": "119Sn"}, "method": {"name": "r²SCAN", "program": "dft", "known_error": "In our tests its isomer shifts missed 27 measured ones by 0.12 mm/s on average, and its splittings were typically a quarter off, and too large for tin(II)."}, "notes": ["Those differ slightly, which adds to the error of any difference between the runs, and can by itself fail a check.", "The parameters are for atoms at rest. Velocities are for the γ ray of 23.87 keV. They are calculated without the U, on the structure and in the magnetic order that r²SCAN+U gave. The splitting has the sign of eQVzz, for the excited level's tabulated quadrupole moment Q of −132 mb (Stone, IAEA, INDC(NDS)-0833, 2021).", "The hyperfine field rests on the calculated magnetic order, leaves out its orbital and dipolar parts, and isn't given as a value. At Sb in Pd₂MnSb it was 15% too large (Phys. Rev. C 13, OSTI 7362589).", "The isomer shift is against CaSnO₃ or SnO₂, from the density at the nucleus by a straight line that is fitted to the measured shifts of 27 sites. How well it ranks similar crystals hasn't been tested.", "Spin–orbit coupling is left out, which can move the gradients at and beside Sn. In our tests it moved some heavy elements' by next to nothing, and Bi's in Bi₂Se₃ by over half.", "The gradients are those of the magnetic state, whose order, uneven filling of the orbitals or slight distortion can give a site a gradient or an asymmetry that the structure's symmetry forbids.", "The remaining notes are on the crystal's structure and ground state.", "In our tests on oxides, the gap in r²SCAN with a U missed measured ones by 0.5 eV on average, and was about as often too wide as too narrow.", "r²SCAN+U can choose the wrong magnetic order, or give one to a crystal that really has none."], "structure": {"cell": {"a": 5.162, "c": 13.922}, "sites": [["Mg", "3a", 0, 0, 0], ["Fe", "3a", 0, 0, 0.2113], ["Fe", "3a", 0, 0, 0.7095], ["Sn", "3a", 0, 0, 0.5016], ["O", "9b", 0.034, 0.3579, 0.7722], ["O", "9b", 0.0405, 0.6811, 0.2716]], "relaxed_in": "r²SCAN+U (U = 2.5 eV on Fe)", "starting_structure": "a calculated one from the Alexandria database"}, "values": {"sites": {"Sn": {"isomer_shift_mm_per_s": 0.21, "quadrupole_splitting_mm_per_s": -0.26, "Vzz_1e21_V_per_m2": 3.15, "asymmetry": 0, "Vzz_axis": "along c", "contact_hyperfine_field_T": null}}}, "ground_state": {"method": "r²SCAN+U", "program": "dft", "energy_above_hull_meV_per_atom": 36, "magnetic_order": "ferrimagnetic"}, "notes_on_the_results": {"notes": ["At Sn the calculation gives a contact hyperfine field of size 3.0 T.", "By Löwdin's projections, Sn's valence shell holds 0.85 s and 1.53 p electrons, of which the p orbital along the axis of Vzz holds 0.51 electrons, and the two across it 0.51 each on average. These counts move charge from anions to cations, so they compare only between sites with like neighbours, and to about 0.03 electron. In our tests an imbalance of under 0.2 electron followed the gradient poorly. In a few test crystals an s electron was worth about +3.6 mm/s of shift, and a p electron −0.4.", "The remaining notes are on the crystal's structure and ground state.", "Its opposed Fe moments are equal, as in an antiferromagnet, and it counts as ferrimagnetic only because no symmetry relates their sites."]}, "run_times": {"this_property": ["r²SCAN single point, 2 runs (10 atoms, spin-polarised): 10 s (98 k-points) and 24 s (7×7×7 k-mesh) on 4 vCPUs (AMD EPYC).", "r²SCAN single point with electric field gradients (10 atoms, 7×7×7 k-mesh, spin-polarised): 37 s on 4 vCPUs (AMD EPYC).", "r²SCAN single point (10 atoms, 7×7×7 k-mesh, spin-polarised): 44 s on 4 vCPUs (AMD EPYC).", "Together these used 7.7 vCPU-minutes."]}}